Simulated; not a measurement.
{"film": "amorphous In–Ga–Zn oxide (In:Ga:Zn = 1:3:6)", "defect": "one F in place of an O", "series": "F atoms in place of O in amorphous In–Ga–Zn oxide (In:Ga:Zn = 1:3:6), from site to site", "method": "Plane-wave PAW DFT in our DFT code, at the one k-point (¼, ¼, ¼) and at the film's own fixed lattice. r²SCAN found the structures, with the middle of a smooth cutoff at 330 eV in the searches and then at 540 eV. HSE06, DD-PBE0 and HISS are single points at those structures, at 510 eV. DD-PBE0 has 1/ε∞ = 0.288 of exact exchange, by the film's calculated ε∞, and HISS is a double range-separated hybrid. An even number of electrons was relaxed without spin, and then tested for a lower magnetic state in r²SCAN, but not in the hybrids. \"HSE06, relaxed\" is no single point, but has each structure converged again in HSE06. At each charge DFT relaxed starting structures about the site. Where a first round of those gave a form of the wanted sort, with an even number of electrons, a learned potential proposed more. The lowest form of that sort was taken, which needn't be the lowest in the cell. Where hops were searched, it then settled, step by step, into any lower minimum that it reaches with its charge kept, either over less than 0.2 eV or, if that minimum is no hop away, by a way no higher than its lowest hop. The film wasn't annealed about it. At +1 it's the ion F⁻ at the chosen O's site, or within 2.5 Å of it. At −1, r²SCAN searched for a form that traps two further electrons on metals, of which one lies within 4.2 Å of that site or of the ion. Where there is none, or the level (+1/−1) lies over the conduction edge, it's a shallow donor as far as this search shows, and any such trap is at most metastable. Its starts had the ion at or beside its site, so that form and level are for an ion that has had no time to diffuse away. Parting into a neutral vacancy and a distant ion is often lower, and is estimated apart, where both were calculated. That adds the vacancy's formation energy to that of the added ion that is its cell's lowest in r²SCAN, with no interaction or barrier. Charge 0 wasn't searched, since all three traps of one electron that we tested gave it to the band in a larger cell. A formation energy has the Fermi level at the same method's conduction edge, counts F from ½F₂ and O from ½O₂ at rest, and has Kumagai and Oba's correction for a charge's images. A level (q/q′) is the Fermi level at which those charges' lowest forms tie. Unless they say otherwise, levels are counted from the same method's conduction edge in the perfect cell, with its atoms at rest, so a positive one is in the band. The valence edge is that cell's highest filled level, and a level under it means that the holes would rather be in the band. Two charges' forms may lie at different places, and what is calculated from both then includes the energy of that move. The edges are from a 2×2×2 mesh through Γ. Electrons that spread over more than a quarter of the atoms are the band's, and give no value. Atoms' charges and spins, lengths and harmonic wavenumbers are r²SCAN's, the last with all but the defect's own atoms held. A free energy adds the ideal gases, those atoms' modes and an O₂'s spin states, less the chosen O's three modes for each O of the film that those atoms include or replace, and no other change in the film's vibrations or edges. To see whether the glass itself had relaxed, each of r²SCAN's forms was undone and relaxed, which can miss a gain. A form one hop away wasn't, and may include one. It's the end of a hop that was recorded, and others may end lower. In, Ga and Zn count as bonded to O, F or N within 2.65, 2.35 and 2.5 Å, and to Cl within 0.35 more. Two anions are bonded within 2.1 Å, or 2.3 with Cl. A metal's count of O leaves out an added O₂. Its bond to O is broken or made if it passes that length by 0.15 Å on both sides. Coordinates are in Å from the middle of the defect's anions, or from the O that has most of a lone hole, as are a form's distances to the chosen site and to other forms. The film's change leaves out any atom that is added or taken out, with its bonds.", "film's_making": "The film is modelled by 8 cubic, periodic and stoichiometric cells of 154 atoms, with no surface and no hydrogen of their own. A learned potential cooled each from a melt, at 10 K/ps from 1,900 to 700 K, at no pressure. r²SCAN relaxed the cells to zero pressure, though a cube keeps a shear stress of about 1 GPa, and aged them: it put a vacancy (neutral, and +2) or a proton at each O, or a hydride beside each metal atom, relaxed, undid that and relaxed again, and kept any form that was over 0.04 eV lower with no O–O or metal–metal bond. A wider search can still find lower ones. A sputtered or ALD film isn't made so, and its structure may differ.", "known_errors": "At 30 sites of ten such defects in three compositions, r²SCAN's search was repeated with up to twice the starts and other random shakes. Of their 55 forms, 51 kept their energy within 0.05 eV. The other four differed by 0.3 to 0.5 eV (20 to 35% of r²SCAN's mean gap), two each way, so a search can miss a lower form. The two that fell were among the five traps beside F or Cl, so the level (+1/−1) may well be too high, there by 0.15 eV. In cells four times as large, relaxed again in r²SCAN at the lower cutoff and with no new search, 55 formation energies moved by 0.13 eV, and 39 levels by 0.12 (root mean squares; both about 9% of that gap). Those of charged added O, of two holes and of two trapped electrons moved by up to 0.5. At the same structures, 16 r²SCAN levels differed in VASP by 0.04 eV, and 47 formation energies by 0.08 (root mean squares; 3 and 6% of that gap). From each method's conduction edge, 27 two-electron levels of added O, and of N, F or Cl in an O's place, lay on average 0.60 eV higher in r²SCAN than in the RPA with G₀W₀'s edge, and 0.42 higher in HSE06 (20 and 14% of G₀W₀'s gap). DD-PBE0's and HISS's differed from the RPA's by 2 and 4% of it (root mean squares).", "lab_check": "No energy or level of this defect in an amorphous film was compared with a measurement, so those and their trends with composition are unchecked. In crystals, the enthalpies of making ZnF₂ and GaF₃ from their metals' oxides and F₂, with O₂ given off, were compared with measured ones, at 298 K and with r²SCAN's harmonic modes. HSE06's were 2.5% off (0.05 eV for each F; a root mean square), within our bar of 0.2 eV, r²SCAN's and DD-PBE0's 3%, and HISS's 6%. In crystalline In₂O₃ and ZnO, r²SCAN's search found no form that traps further electrons. That agrees with measured films of In₂O₃ and (Mg,Zn)O, in which F is a shallow donor, though most of their F gives no carrier. HSE06's gap of amorphous InGaZnO₄ is 21% under measured ones, and DD-PBE0's and HISS's are 8 to 9% over.", "cell": {"atoms": "In7 Ga21 Zn42 O84", "side_Å": 12.38, "film's_density_g/cm³": 5.44}, "site": "cell 2, site 80 (InGaZn2), an O that was chosen at random, apart from its cell's others", "that_O_in_the_perfect_film": {"its_metals_(and_how_many_O_each_has)": "Ga at 1.85 Å (4 O), Zn at 1.96 Å (4 O), Zn at 2.05 Å (4 O), In at 2.63 Å (5 O)", "Bader_charge_e": -1.31, "electron's_potential_energy_over_the_mean_at_O_eV": 0.03, "atoms_within_3.5_Å_of_it_xyz": "O 0.00 0.00 0.00; Ga 1.60 -0.07 0.92; Zn -0.06 -1.75 -0.88; Zn 0.07 1.47 -1.43; In -2.58 0.17 -0.50; O 1.13 -1.36 2.19; O -1.97 -1.73 -1.14; O -1.66 1.06 -2.15; O 2.97 -0.44 -0.31; O 0.36 3.03 -0.25; O 2.27 1.39 1.79; O 1.68 1.28 -2.52; O 1.12 -1.97 -2.39; O -2.79 1.72 0.91"}, "cell's_gap_eV": {"r²SCAN": 1.45, "HSE06": 2.64, "DD-PBE0": 3.71, "HISS": 3.54, "HSE06, relaxed": 2.67}, "calculated_static_permittivity_in_the_correction": 11.7, "charges": [{"charge": "+1", "starting_structures": "22", "it_is": "a fluoride ion", "its_anions": [{"atom": "F", "its_metals_(and_how_many_O_each_has)": "Ga at 1.93 Å (3 O), Zn at 2.09 Å (3 O), Zn at 2.29 Å (3 O)", "Bader_charge_e": -0.8}], "from_the_chosen_site_Å": 0.18, "film's_change": {"furthest_move": "Zn by 0.25 Å"}, "atoms_within_3.5_Å_xyz": "F 0.00 0.00 0.00; Ga 1.64 -0.13 1.01; Zn -0.26 -1.85 -0.94; Zn -0.13 1.68 -1.56; O 0.90 -1.34 2.16; O 2.81 -0.40 -0.36; O -2.15 -1.66 -1.04; O -1.79 1.01 -2.11; In -2.91 0.23 -0.55; O 0.17 3.04 -0.22; O 2.12 1.41 1.82; O 1.49 1.31 -2.53; O 0.95 -1.94 -2.38", "its_own_atoms'_wavenumbers_cm⁻¹": [392, 258, 200], "formation_energy_eV": {"r²SCAN": -0.69, "HSE06": -0.46, "DD-PBE0": -0.03, "HISS": -0.14, "HSE06, relaxed": -0.43}, "of_which_the_images'_correction_in_r²SCAN_eV": 0.14, "to_add_for_a_free_energy_eV": {"against": "1 bar of F₂ and 0.2 bar of O₂", "100 °C": -0.07, "250 °C": -0.09}}, {"charge": "−1", "starting_structures": "43, of which 22 shared their charge with a band, or had no bond to hold it", "it_is": "a fluoride ion, with two electrons trapped near it", "its_anions": [{"atom": "F", "its_metals_(and_how_many_O_each_has)": "Ga at 2.19 Å (4 O), In at 2.21 Å (4 O), Zn at 2.37 Å (4 O)", "Bader_charge_e": -0.82}], "trapped_electrons": {"of_the_highest_filled_level": "Ga with 3 O has 18% (and gains 0.66 e), Zn with 3 O has 13% (and gains 0.29 e), Zn with 3 O has 10% (and gains 0.23 e)", "closest_of_those_metals": "Ga–Zn at 2.56 Å, against 2.97 in the perfect film"}, "from_the_chosen_site_Å": 1.73, "film's_change": {"furthest_move": "O by 0.50 Å"}, "atoms_within_3.5_Å_xyz": "F 0.00 0.00 0.00; Ga 0.70 -0.89 1.88; In -1.42 0.44 -1.64; Zn -1.06 1.50 1.50; O -0.91 -0.18 2.38; O -1.70 2.07 -0.29; O 2.34 -1.05 0.88; Zn 1.23 -1.27 -2.08; Ga 2.76 0.13 -0.57; O -0.66 -1.42 -2.36; Zn 1.43 1.54 -2.50; O -2.48 -2.10 -0.43; O 0.56 -2.74 1.71; O 0.39 2.99 1.67; Zn 0.03 3.45 -0.26; O -0.31 1.24 -3.25", "its_own_atoms'_wavenumbers_cm⁻¹": [300, 258, 135], "trapped_electrons'_Kohn–Sham_level_from_the_conduction_edge_eV": {"r²SCAN": -0.62, "HSE06": -1.35, "DD-PBE0": -2.31, "HISS": -1.93, "HSE06, relaxed": -1.3}, "formation_energy_eV": {"r²SCAN": 0.51, "HSE06": 0.36, "DD-PBE0": -0.04, "HISS": 0.24, "HSE06, relaxed": 0.34}, "of_which_the_images'_correction_in_r²SCAN_eV": 0.11, "to_add_for_a_free_energy_eV": {"against": "1 bar of F₂ and 0.2 bar of O₂", "100 °C": -0.09}}], "between_the_charges'_forms_in_r²SCAN_Å": {"+1 and −1": 1.9}, "levels_from_the_conduction_edge_eV": {"(+1/−1)": {"r²SCAN": 0.6, "HSE06": 0.41, "DD-PBE0": 0.0, "HISS": 0.19, "HSE06, relaxed": 0.39}}, "stablest_of_these_charges_at_the_conduction_edge,_before_any_hop": {"r²SCAN": "+1", "HSE06": "+1", "DD-PBE0": "−1", "HISS": "+1", "HSE06, relaxed": "+1"}, "those_methods_agree_on_it": false, "formation_energy_of_this_site's_bare_vacancy,_before_any_settling_elsewhere,_by_charge_eV": {"+2": {"r²SCAN": 3.45, "HSE06": 3.67, "DD-PBE0": 4.61, "HISS": 4.63, "HSE06, relaxed": 3.71}, "0": {"r²SCAN": 3.87, "HSE06": 3.68, "DD-PBE0": 3.76, "HISS": 4.11, "HSE06, relaxed": 3.68}}, "energy_of_filling_it_from_½F₂,_with_electrons_at_the_conduction_edge_eV": {"from charge 0 to +1": {"r²SCAN": -4.56, "HSE06": -4.14, "DD-PBE0": -3.79, "HISS": -4.25, "HSE06, relaxed": -4.11}, "from charge +2 to +1": {"r²SCAN": -4.14, "HSE06": -4.13, "DD-PBE0": -4.64, "HISS": -4.77, "HSE06, relaxed": -4.14}}, "if_it_parts_into_that_vacancy_and_a_distant_ion": {"added_ions_compared_in_this_cell": 2, "formation_energy_of_the_lowest_at_−1_eV": {"r²SCAN": -3.4, "HSE06": -3.4, "DD-PBE0": -3.91, "HISS": -4.03, "HSE06, relaxed": -3.42}, "its_sum_with_the_neutral_vacancy's_eV": {"r²SCAN": 0.47, "HSE06": 0.28, "DD-PBE0": -0.15, "HISS": 0.08, "HSE06, relaxed": 0.25}, "that_sum_over_the_searched_form_at_−1_eV": {"r²SCAN": -0.03, "HSE06": -0.09, "DD-PBE0": -0.11, "HISS": -0.16, "HSE06, relaxed": -0.09}, "level_(+1/−1)_with_that_sum,_from_the_conduction_edge_eV": {"r²SCAN": 0.58, "HSE06": 0.37, "DD-PBE0": -0.06, "HISS": 0.11, "HSE06, relaxed": 0.34}}, "notes": ["In r²SCAN, HSE06, HISS and relaxed HSE06 it's a shallow donor here, unless the ion can leave its site behind, and this form at −1 is at most metastable."], "note_on_the_runs": "A run of rough relaxations has up to four, with the time of all and the steps of the longest.", "run_times": ["rough r²SCAN relaxations of a search, in our DFT code, 22 runs (154 atoms): 67 to 1,005 s each on 4 vCPUs (AMD EPYC, Intel Xeon).", "relaxations with a learned potential, and not DFT (154 atoms): 5 s on one shared H100.", "r²SCAN relaxation and single point, in our DFT code, 2 runs (154 atoms): 300 to 327 s each on 8 vCPUs (AMD EPYC 9755).", "single points in HSE06, DD-PBE0, HISS, with the search for lower states, in our DFT code, 2 runs (154 atoms): 36 to 44 s each on one H100.", "HSE06 relaxation and single point, in our DFT code, 2 runs (154 atoms): 20 to 22 s each on one H100.", "r²SCAN force constants by finite differences, in our DFT code, 3 runs (154 atoms): 166 to 321 s each on 8 vCPUs (AMD EPYC, AMD EPYC 9755).", "the molecule F₂ in each method, with its modes, in our DFT code (2 atoms): 238 s on 8 vCPUs (AMD EPYC 9755).", "the molecule O₂ in each method, in our DFT code (2 atoms): 270 s on 8 vCPUs (AMD EPYC).", "rough r²SCAN relaxations of a search, in our DFT code (154 atoms): 44 s on 8 vCPUs (AMD EPYC).", "r²SCAN relaxation and single point, in our DFT code (154 atoms): 11 s on one H200.", "single points in HSE06, DD-PBE0, HISS, with the search for lower states, in our DFT code (154 atoms): 33 s on one H200.", "HSE06 relaxation and single point, in our DFT code (154 atoms): 37 s on one H200.", "single points in r²SCAN, HSE06, DD-PBE0, HISS, with the search for lower states, in our DFT code (154 atoms): 103 s on one H200.", "single points in HSE06, with the search for lower states, in our DFT code (154 atoms): 30 s on one H200."]}